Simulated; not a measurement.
{"formula": "Ta5W4Cr", "space_group": "P4/mmm", "property": "optical response and colour of a metal", "method": {"name": "r²SCAN", "program": "dft", "known_error": "In our tests on 21 metals, its reflectance near 633 nm missed the measured one by 4 percentage points in the median, but by 19 to 28 in copper, TiN and AuAl₂, and in an earlier test by 38 in VN."}, "notes": ["The spectrum is that of independent particles, without local fields or spin–orbit coupling. The free electrons' damping isn't calculated, but taken as 0.1 eV. The transitions between bands are smeared by 0.1 eV, and their lifetimes, which would smooth peaks and dips, are left out.", "A reflectance is a flat surface's at normal incidence, and the colour is that of its mirror reflection in daylight. They and ε are means over polarisations. The film is free-standing and has that mean ε, and the sunlight is AM1.5G. The sphere is far smaller than the wavelength, and a value for a range is a mean over photon energy.", "These are the figures of the magnetic order that is given, and can change much with that order. The plasma energy and colour can be far off if the moments are false.", "The lowest plasmon is taken as the first energy at which ε₁ rises through zero with an ε₂ under 2, or under 5 if that zero is sharp. The strongest peak of energy loss can lie far higher. Over 8 eV ε₁ often grazes zero, so the plasmon can be many eV wide, and another zero could have counted. Its energy hasn't been tested against measurement.", "The remaining notes are on the crystal's structure and ground state.", "r²SCAN puts the magnetic metals Cr, Fe and Co too low in energy beside many of their compounds, so one that has been made can seem unstable, most of all where that element is among its competing phases.", "r²SCAN can give a metal moments that are too large, or that the real one lacks, and can choose the wrong order."], "caution": "The crystal's structure or ground state is in some doubt; see the notes after the results.", "structure": {"cell": {"a": 3.205, "c": 16.025}, "sites": [["Ta", "1a", 0, 0, 0], ["Ta", "2g", 0, 0, 0.2029], ["Ta", "2g", 0, 0, 0.4051], ["W", "2h", 0.5, 0.5, 0.1013], ["W", "2h", 0.5, 0.5, 0.3042], ["Cr", "1d", 0.5, 0.5, 0.5]], "relaxed_in": "r²SCAN", "starting_structure": "a calculated one from the Alexandria database"}, "values": {"unscreened_plasma_energy_of_free_electrons_eV": 6.83, "least_unscreened_plasma_energy_over_polarisations_eV": 5.99, "polarisation_of_plasmon_and_onset": "across c", "lowest_plasmon_eV": 23.81, "interband_onset_eV": null, "reflectance_percent": {"450 nm": 50, "550 nm": 48, "633 nm": 52, "650 nm": 54}, "permittivity_at_633_nm": {"ε1": -1.5, "ε2": 16}, "interband_ε2": {"0.5 eV": 51, "0.75 eV": 26, "1 eV": 22, "1.25 eV": 26, "1.5 eV": 21, "2 eV": 16, "3 eV": 19, "5 eV": 21}, "plasmonic_quality_−ε1/ε2_at_633_nm": 0.09, "colour_CIELAB": {"L*": 75, "a*": 3, "b*": -1, "C*": 3}, "sunlight_absorbed_by_an_opaque_piece_percent": 36, "daylight_through_a_10_nm_film_percent": 26, "width_of_hyperbolic_range_eV": 0.0, "absorption_of_a_small_sphere_in_water_um2_per_um3": {"400 to 700 nm": 13, "700 to 1350 nm": 5.0}, "mean_interband_ε2_from_800_to_2500_nm": 27}, "ground_state": {"method": "r²SCAN", "program": "dft", "energy_above_hull_meV_per_atom": 39, "magnetic_order": "ferromagnetic", "kind_of_order_is_decided_in_this_method": false}, "notes_on_the_results": {"notes": ["The free electrons' plasma energy is 6.83 eV (7.2 across c and 6.0 along c). The plasmon is given for light polarised across c, where the crystal conducts best. That polarisation's ε₁ first rises through zero at 2.05 eV, but with an ε₂ of 16 that is too damped to count as a plasmon. The lowest zero that is sharp, or has little loss, is the plasmon at 23.81 eV.", "Up to 8 eV, the mean ε₂ of the transitions between bands has local peaks of 19 at 3.0 eV and 21 at 5.1 eV. For light polarised across c, the ε₂ of the transitions between bands is already over 1 at 0.3 eV, the lowest energy that is looked at, so no onset is given. A clear window, in which it stays under 1 just above the plasmon, is looked for only where the plasmon lies under 5 eV.", "Between 0.5 and 5 eV, a small sphere of it in water absorbs with its most prominent peak at 4.12 eV, where its cross-section for each volume is 28 μm² per μm³ and ε is 1.7 + 13i. The sphere's plasmon needs ε₁ near −3.5 and a small ε₂.", "The remaining notes are on the crystal's structure and ground state.", "The magnetic order is undecided, since the lowest states are too close to rank with confidence."]}, "run_times": {"this_property": ["r²SCAN single point with independent-particle optics (10 atoms, 512 k-points, 128-point k-mesh for the optics, 170 bands, k·p interpolation between the k-points, spin-polarised): 3.8 min on 4 vCPUs (AMD EPYC)."]}}